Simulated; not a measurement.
{"material": "amorphous La₀.₈Si₀.₂O₀.₉₇N₀.₄₂ on Si", "family": "amorphous insulators on silicon, germanium and other cubic channels", "design": {"channel": "Si", "host": "La", "guest": "Si", "share": 0.2, "nitrogen": 0.3}, "what": "band alignment of amorphous La₀.₈Si₀.₂O₀.₉₇N₀.₄₂ and Si(001), as the mean of 10 stacks", "method": "A stack is periodic, with two abrupt interfaces on Si(001), and has no native oxide, interlayer, hydrogen or fixed charge. The insulator has just enough extra anions to take the electrons of the faces' cut bonds. The insulator was melted and quenched between the faces by the learned potential PET-MAD, with every mass set to 25 u, under restraints that keep the channel whole, its back bonds free of anions, the anions apart and the film unpolarised. Then r²SCAN relaxed it for up to about eight steps at one k-point, with the channel's inner planes held, and lined up the two sides by the potentials at their atoms. The insulator's edges are medians over 6 cells of the glass alone, which PET-MAD quenched and r²SCAN relaxed. They are from PBE0 with 1/ε∞ of exact exchange, in one snapshot of PET-MAD's zero-point and 300 K vibrations. The channel's edges are HSE06's at r²SCAN's lattice, with the valence edge raised as spin–orbit coupling raises r²SCAN's. The code is our DFT code, but for the channel's lattice and spin–orbit shift and the glass's ε∞, which are VASP's. The optical permittivity is from r²SCAN in VASP.", "check_against_measurements": {"summary": "This method failed its check, against internal photoemission from one group on 12 channels and photoemission from seven groups on silicon. Between channels, a change in the insulator's conduction edge over the channel's valence edge was 0.68 eV off (root mean square), where 0.5 was allowed and predicting no change gives 0.70. A change of insulator was 0.69 eV off for electrons, against 0.64, and 0.87 for holes, against 0.92. Without silica, both were about twice as far off as predicting no change. Against internal photoemission, the conduction edges of insulators other than silica lay 0.5 eV too low on silicon, on average, and 0.5 eV too high on germanium. Barriers for holes were 0.7 eV too high on average, and Al₂O₃'s and HfO₂'s on silicon 0.9 to 2.3 eV too high. Nine of the alloy channels weren't compared, SiGe among them. The channel's gap, which the barrier for electrons subtracts, is unchecked, as are the density, the permittivity and the bonds.", "properties": {}}, "caveats": ["The potential feels no long-range field, and it sets where the ions near the interface end up, and so the interface's dipole. Melting eight pairs again in r²SCAN moved their mean barriers by up to 0.7 eV, and the standard errors leave that out.", "A stack has a gap if r²SCAN gives it over 0.3 eV at its one k-point. The others are averaged in, and the mean is unsound if they are the majority.", "By our own rule, a cell is partly crystallised if its cations' strongest Bragg peak is over half a perfect crystal's. Glassy ones have 0.15 to 0.4 of it, and some lie between.", "The hybrid's gaps of these glasses can miss those of real films by about 2 eV either way. Silica's is 9.9 eV against a measured 8.9 (Afanas'ev and Stesmans, 2000)."], "against_photoemission": "This very pair wasn't compared. In the check's AlLaO₃ on Si, the insulator's conduction edge over the channel's valence edge is within 0.1 eV of one group's measured value, and the barrier for holes is 0.36 eV above what follows from that group's gap of the insulator. In the check's LaLuO₃ on Si, the insulator's conduction edge over the channel's valence edge is 0.12 eV below one group's measured value, and the barrier for holes is 0.21 eV above what follows from that group's gap of the insulator. In the check's LaScO₃ on Si, the insulator's conduction edge over the channel's valence edge is 0.18 eV below one group's measured value, and the barrier for holes is within 0.1 eV of what follows from that group's gap of the insulator. Nitrogen moves the valence edge, and this design may miss by another amount.", "percent_of_stacks_with_a_gap": 30.0, "channel_gap_ev": 1.117, "values": {"electron_barrier_ev": null, "hole_barrier_ev": null, "insulator_gap_ev": 3.722, "density_g_cm3": 5.677, "optical_permittivity": 4.624}, "standard_errors_of_sampling": {"electron_barrier_ev": 0.172, "hole_barrier_ev": 0.162, "insulator_gap_ev": 0.135, "density_g_cm3": 0.036, "optical_permittivity": 0.034}, "standard_deviation_between_stacks_ev": 0.478, "with_the_glass_edges_from": {"r2scan": {"electron_barrier_ev": null, "hole_barrier_ev": null}, "hse06": {"electron_barrier_ev": null, "hole_barrier_ev": null}, "dielectric_dependent_pbe0_at_rest": {"electron_barrier_ev": null, "hole_barrier_ev": null}}, "partly_crystallised_but_counted_with_the_rest": {"stacks": "0 of 10", "cells_of_the_glass": "0 of 6"}, "definitions": "The barrier for holes is the channel's valence edge less the insulator's, and that for electrons is the insulator's conduction edge less the channel's. By our own rule, the glass's valence edge passes over one filled level for every 20 anions, which in oxides usually puts it 0.2 to 0.7 eV under the highest, and with nitrogen can put it further. Its conduction edge passes over up to as many empty levels that are spread over fewer than ten atoms.", "notes_on_the_results": {"why_null": "Most of this design's stacks have no gap, so charge can cross their interfaces and pin the line-up. The mean barriers are left null, as are those of each stack with no gap."}, "run_times": ["r²SCAN and HSE06 on the channel's crystal in our DFT code (8 atoms): 26 s on 16 vCPUs (Intel Xeon).", "melt, quench and vibrations of the glass with PET-MAD, 6 runs (98 atoms): 1,778 to 2,466 s each on 4 vCPUs (AMD EPYC).", "r²SCAN relaxation of the glass in our DFT code, 6 runs (98 atoms): 191 to 949 s each on 16 vCPUs (AMD EPYC, Intel Xeon).", "levels of the glass in our DFT code, once with HSE06 and twice with dielectric-dependent PBE0, 6 runs (98 atoms): 305 to 619 s each on 16 vCPUs (AMD EPYC, Intel Xeon).", "melt and quench of the insulator on the channel with PET-MAD, 10 runs (212 atoms): 501 to 1,401 s each on 16 vCPUs (AMD EPYC, Intel Xeon).", "r²SCAN relaxation of the stack in our DFT code, 10 runs (212 atoms): 204 to 372 s each on 16 vCPUs (AMD EPYC, Intel Xeon)."]}